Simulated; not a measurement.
{"formula": "Y2Ag2Sn", "space_group": "P4/mbm", "property": "relaxed structure and formation energy", "method": {"name": "r²SCAN", "program": "dft", "known_error": "On alloys and other crystals with few anions or none in our tests, it missed measured formation enthalpies by 0.05 eV per atom and volumes by 1.5% on average. Its competing phases and elements may have used any of our builds. Put on one zero, their energies agreed within 0.13 meV per atom in nine of ten, but about one magnetic run in fifty ended in another state."}, "notes": ["A learned potential took the relaxation's first steps, and DFT finished it. No distortion of lower symmetry was looked for, except any that an order of spins or orbitals brings, so the crystal may be unstable against one.", "The values with spin–orbit coupling rest on a further run, with no atom moved. All the others leave it out.", "The hull is built from a list of measured and predicted phases of these elements, in the same method. Most of those were relaxed by a learned potential and then loosely by DFT, which in a few left the potential's cell as it was.", "In our tests the cohesive energies of 22 transition metals missed by 0.4 eV per atom on average, and a compound carries its elements' errors in proportion.", "The states at the Fermi level are averaged over about 0.1 eV.", "The formation energy is relative to hcp Y (ferromagnetic in r²SCAN, unlike the real metal; the moments lower that metal by about 40 meV per Y atom), fcc Ag and grey Sn.", "Our list of phases has no other structure of this formula, so none was compared.", "r²SCAN puts grey tin, the reference for Sn, about 0.1 eV per atom too far below white tin, the metal (against the real difference in Mehl et al., arXiv:2010.07168). So a metal's formation energy can be about 0.1 eV too high for each Sn atom, as our fit to measured intermetallics also finds, with a wide scatter. That changes its energy above the hull only where elemental Sn is a competing phase."], "structure": {"cell": {"a": 7.782, "c": 3.922}, "sites": [["Y", "4g", 0.1719, 0.6719, 0], ["Ag", "4h", 0.3744, 0.8744, 0.5], ["Sn", "2b", 0, 0, 0.5]], "relaxed_in": "r²SCAN", "before_relaxation": {"source": "a calculated one from the Alexandria database", "space_group": "P4/mbm", "cell": {"a": 7.729, "c": 4.056}, "sites": [["Y", "4g", 0.1724, 0.6724, 0], ["Ag", "4h", 0.3732, 0.8732, 0.5], ["Sn", "2b", 0, 0, 0.5]]}}, "values": {"formation_energy_eV_per_atom": -0.473, "energy_above_hull_meV_per_atom": 88, "cohesive_energy_eV_per_atom": 3.92, "band_gap_eV": 0.0, "states_at_fermi_level_per_eV_per_atom": 0.5, "unenhanced_sommerfeld_coefficient_mJ_per_K2_per_mol_of_atoms": 1.17, "density_g_per_cm3": 7.16, "volume_Å3_per_atom": 23.75, "magnetic_order": "none", "formation_energy_with_spin_orbit_eV_per_atom": -0.475, "band_gap_with_spin_orbit_eV": 0.0, "states_at_fermi_level_with_spin_orbit_per_eV_per_atom": 0.5, "dimensions_of_bonding": 3, "is_polar": false, "nearest_neighbours_Å": {"Ag–Ag": 2.76, "Y–Ag": 2.97, "Ag–Sn": 3.07}, "neighbours": {"Y": "6 Ag (2 at 2.97 and 4 at 3.06 Å) and 4 Sn at 3.49 Å", "Ag": "1 Ag at 2.76 Å, 6 Y (2 at 2.97 and 4 at 3.06 Å) and 2 Sn at 3.07 Å", "Sn": "4 Ag at 3.07 Å and 8 Y at 3.49 Å"}, "shortest_distances_of_other_pairs_Å": {"Y–Y": 3.78, "Sn–Sn": 3.92}, "lowest_mixture_of_other_formulas": [{"formula": "YAg2", "space_group": "I4/mmm", "share_of_atoms": 0.429, "formation_energy_eV_per_atom": -0.315, "structure_is_from": "the Materials Project"}, {"formula": "YAgSn", "space_group": "P6_3mc", "share_of_atoms": 0.343, "formation_energy_eV_per_atom": -0.666, "structure_is_from": "the Materials Project"}, {"formula": "Y5Sn3", "space_group": "P6_3/mcm", "share_of_atoms": 0.229, "formation_energy_eV_per_atom": -0.866, "structure_is_from": "the Materials Project"}], "energy_above_that_mixture_meV_per_atom": 88}, "notes_on_the_results": {"notes": ["No lower state came from starting with parallel or opposed spins."]}, "run_times": {"relaxation_and_ground_state": ["The learned potential PET-MAD, first guess at the structure, which DFT may not use (10 atoms): 13 s on 4 vCPUs (AMD EPYC).", "r²SCAN single point, 9 runs (10 atoms): from 13 s (160 k-points, spin-polarised, light settings) to 27 s (400 k-points) on 4 vCPUs, summing to 2.5 min.", "r²SCAN single point, 3 runs (20 atoms, 96 k-points, spin-polarised, light settings): 13 to 27 s each on 16 vCPUs (AMD EPYC), summing to 53 s.", "r²SCAN relaxation, 4 runs (10 atoms): from 7 s (160 k-points, 2 steps) to 24 s (160 k-points, spin-polarised, 10 steps) on 16 vCPUs (AMD EPYC), summing to 66 s.", "r²SCAN single point with band energies (10 atoms, 180 k-points, bands at 118 k-points): 10 s on 16 vCPUs (AMD EPYC).", "r²SCAN single point with density of states (10 atoms, 108 k-points, 864-point k-mesh for the density of states): 16 s on 4 vCPUs (AMD EPYC).", "r²SCAN+SOC single point with density of states (10 atoms, 108 k-points, 864-point k-mesh for the density of states): 23 s on 16 vCPUs (AMD EPYC).", "Together these used 53 vCPU-minutes."]}}